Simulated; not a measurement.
{"formula": "Cu3SbSe3", "space_group": "Pnma", "property": "effective masses", "method": {"name": "r²SCAN without spin–orbit coupling or phonons, as the bare bands' conductivity masses, averaged over each edge's carriers at 300 K", "program": "The DFT code and BoltzTraP2 26.3.1"}, "notes": ["A carrier's mass is the harmonic mean over directions.", "The distance to the next band is the least at one k-point, among the states within 0.1 eV of the edge.", "Spin–orbit coupling on its heavy atoms can change the masses markedly.", "Coordinates of k are in the reciprocal axes of the conventional cell.", "The remaining notes are on the crystal's structure and ground state.", "r²SCAN puts Cu's and Ag's filled d levels too high, so such a compound's gap is typically 0.6 to 1.1 eV too narrow, and can close."], "caution": "Some of these results are doubtful; see the notes after them.", "values": {"electron_mass_mₑ": 0.68, "electron_masses_by_direction_mₑ": {"along b": 0.45, "along c": 0.67, "along a": 1.5}, "electron_density_of_states_mass_mₑ": 3.2, "effective_density_of_conduction_states_at_300_K_per_cm3": 1.4e+20, "conduction_bottom_at": "zone-boundary point k = (0, 0.5, 0.5)", "distance_to_the_next_conduction_band_eV": 0.0, "hole_mass_mₑ": 0.62, "hole_masses_by_direction_mₑ": {"along b": 0.32, "along c": 1.1, "along a": 1.4}, "hole_density_of_states_mass_mₑ": 0.72, "effective_density_of_valence_states_at_300_K_per_cm3": 1.5e+19, "valence_top_at": "Γ", "distance_to_the_next_valence_band_eV": 0.16}, "structure": {"cell": {"a": 8.017, "b": 10.604, "c": 6.829}, "sites": [["Cu", "4c", 0.209, 0.25, 0.0532], ["Cu", "8d", 0.1034, 0.0508, 0.2269], ["Sb", "4c", 0.2472, 0.25, 0.6165], ["Se", "4c", 0.0089, 0.25, 0.3555], ["Se", "8d", 0.1576, 0.0598, 0.8449]], "relaxed_in": "r²SCAN", "starting_structure": "a measured one from the Crystallography Open Database"}, "ground_state": {"method": "r²SCAN", "program": "dft", "energy_above_hull_meV_per_atom": 31, "magnetic_order": "none"}, "notes_on_the_results": {"notes": ["Two bands meet at the conduction bottom.", "HSE06 puts the conduction bottom near k = (0, 0.23, 0.27), so the electrons' masses may differ from these.", "The gap of these bands, 0.73 eV, is well under HSE06's with spin–orbit coupling, 1.27, so their edges may be other states than the real ones, or have other shapes."], "on_the_method": {"known_error": "These bands' gap is far from HSE06's, which our tests don't cover, and a light band's mass can then be off by a factor of two or more."}}, "run_times": {"this_property": ["r²SCAN single point with band energies, 7 runs (28 atoms, 54 k-points): from 21 s (bands at 1 k-point) to 2.0 min (bands at 320 k-points) on 16 vCPUs (AMD EPYC), summing to 9.4 min.", "BoltzTraP2, band interpolation and Boltzmann transport (28 atoms, 8 bands, 656 irreducible k-points): 11 s on 4 vCPUs (AMD EPYC).", "Together these used 2.5 vCPU-hours."]}}